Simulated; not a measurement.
{"formula": "FeTe", "space_group": "P2_1/m", "property": "relaxed structure and ground state", "method": {"name": "RPBE", "program": "dft", "in_general": "The crystal is relaxed with density functional theory in a plane-wave PAW code, using RPBE, a GGA functional, with spin. DFT starts from a learned potential's guess (PET-MAD or PET-OMat) where that lies near the starting structure, and from the starting structure too where the guess goes far. A few collinear magnetic orders are tried wherever a moment survives, and the relaxation keeps the starting symmetry unless such an order lowers it. All this is at 0 K, for perfectly ordered crystals, without zero-point energy, spin–orbit coupling, a Hubbard U or long-range dispersion forces.", "caveats": ["The ground state's runs didn't search the filling of the open d or f shell, so a state of lower energy, perhaps with a gap, may have been missed.", "Real crystals have extra Fe between the layers, as in Fe₁.₀₅Te. It is left out here."]}, "caution": "Some of these results are doubtful; see the notes after them.", "structure": {"cell": {"a": 3.931, "b": 3.722, "c": 9.324, "beta": 101.09}, "sites": [["Fe", "2e", 0.2257, 0.25, 0.4924], ["Te", "2e", 0.6311, 0.25, 0.3035]], "relaxed_in": "RPBE", "starting_structure": "a calculated one from the Materials Project", "before_relaxation": {"space_group": "P4/nmm", "origin_choice": 2, "cell": {"a": 3.656, "c": 6.515}, "sites": [["Fe", "2a", 0.75, 0.25, 0], ["Te", "2c", 0.25, 0.25, 0.2797]]}}, "values": {"volume_Å3_per_atom": 33.47, "density_g_per_cm3": 4.55, "formation_energy_eV_per_atom": -0.099, "band_gap_eV": 0.0, "magnetic_order": "antiferromagnetic", "net_spin_moment_μB_per_formula_unit": 0.0, "largest_atomic_spin_moment_μB": 2.61}, "notes_on_the_results": {"notes": ["Relaxed FeTe: space group P2_1/m, 4 atoms in the primitive cell, 33.47 Å³ per atom, 4.55 g/cm³", "The crystal began in space group P4/nmm with 4 atoms in the primitive cell, and lost some of that symmetry.", "Neighbours: Fe has 4 Te (1 at 2.59 and 3 at 2.64 Å) and 4 Fe (2 at 2.59 and 2 at 2.83 Å) [FeTe₄ tetrahedron, angles 90 to 121°]. Te has 4 Fe (1 at 2.59 and 3 at 2.64 Å).", "The strongest bonds, judged by their lengths, form layers, and the shortest contact between those is Te–Te at 5.86 Å.", "Formation energy: −0.099 eV per atom, from ferromagnetic bcc Fe (space group Im-3m) and trigonal Te (space group P3_121).", "Magnetism: antiferromagnetic, with no net moment. Spins are parallel out to 2.59 Å, and opposed in all of the Fe–Fe pairs at 2.83 Å and in none at 3.72 Å. The spins form (100) layers 1.7 to 2.1 Å apart, two up and two down. In the usual tetragonal axes of the undistorted crystal, they are (101) layers. The moments within atomic spheres, whose radii are about 0.4 of each atom's shortest bond and so grow with it, are Fe ±2.61 μB.", "This is the lowest state found from 28 collinear starts. On one structure from earlier in the search, far from the final one, rougher runs with fewer k-points give the states these energies in meV per Fe, by the share of Fe–Fe pairs that are opposed: half at 2.71 Å, half at 3.83 Å and none at 9.40 Å, −76; this order (half at 2.71 Å, half at 3.83 Å and all at 9.40 Å), −76; half at 2.71 Å, all at 3.83 Å and all at 9.40 Å, −39; none at 2.71 Å, none at 3.83 Å and all at 9.40 Å, −0.1; parallel, 0; all at 2.71 Å, none at 3.83 Å and none at 9.40 Å, +31. With each relaxed and with the full k-points, this state lies 64 meV per Fe below parallel spins. The order that is lowest in the list ends 0.5 meV per Fe above this one.", "Band gap (RPBE): none, so it is a metal. The density of states at the Fermi level, averaged over about 0.1 eV, is 0.58 per eV per atom."], "on_the_method": {"caveats": ["Its layers, chains or molecules are all but unbound in this functional, so its volume probably depends on where the relaxation stopped."]}}, "run_times": {"this_calculation": ["RPBE single point, 34 runs: from 3 s (4 atoms, 100 k-points, spin-polarised) to 19 s (8 atoms, 128 k-points, spin-polarised, light settings) on 4 vCPUs, summing to 4.5 min.", "RPBE relaxation, 6 runs (4 atoms): from 3 s (294 k-points, 2 steps) to 24 s (432 k-points, spin-polarised, 14 steps) on 4 vCPUs (AMD EPYC), summing to 79 s.", "RPBE relaxation, 15 runs (spin-polarised): from 7 s (8 atoms, 147 k-points, 2 steps) to 74 s (8 atoms, 150 k-points, 22 steps) on 16 vCPUs, summing to 6.9 min.", "RPBE single point with band energies (8 atoms, 336 k-points, bands at 232 k-points, spin-polarised): 17 s on 16 vCPUs (AMD EPYC).", "Together these used 2.3 vCPU-hours."]}}